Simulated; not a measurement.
{"formula": "Mn4GaAlC2", "space_group": "P-6m2", "property": "surface energy and work function", "of": {"face": "(0 0 0 1)", "terminations": ["Ga, with Mn at 2.07 Å beneath it as cut", "Mn, with C at 1.09 Å, Mn at 2.16 Å and Al at 4.27 Å beneath it as cut"]}, "method": {"name": "r²SCAN on a slab", "program": "dft", "known_error": "In our r²SCAN tests on four faces of Fe and Ni, work functions were 0.25 to 1.0 eV too low, and Fe's mean surface energy matched measurement; other magnets' are untested."}, "notes": ["The slab was started in the crystal's magnetic order, and no other was tried at the face.", "The surface stress is rough: in our test on one face of a metal, it went from 0.8 to 1.9 N/m with the mesh and the thickness.", "The moments are sizes, for each element's outermost atoms, however deep those lie. Each is within a sphere whose radius is about 0.4 of its atom's shortest bond, so a change in that bond at the face changes the value by that alone.", "The cut breaks 42.2 Mn–Ga (2.65 Å) bonds per nm², for the two new faces together.", "The slab's two sides differ, so its energy and stress are their means, and any pair of numbers is in the order of the terminations.", "The slab is bare and stoichiometric. A learned potential (PET-OMat) chose its cut and starting positions, from which r²SCAN relaxed it, with its middle held. A reconstruction may have been missed, and no other thickness was tried.", "The remaining notes are on the crystal's structure and ground state.", "r²SCAN can give a metal moments that are too large, or that the real one lacks, and can choose the wrong order."], "structure": {"cell": {"a": 2.866, "c": 12.692}, "sites": [["Mn", "2g", 0, 0, 0.3338], ["Mn", "2h", "1/3", "2/3", 0.1632], ["Ga", "1a", 0, 0, 0], ["Al", "1d", "1/3", "2/3", 0.5], ["C", "2i", "2/3", "1/3", 0.2488]], "relaxed_in": "r²SCAN", "starting_structure": "a calculated one, made by putting other elements into a structure from the Materials Project or the Crystallography Open Database and relaxing it with the learned potential PET-OMat", "slab": {"atoms": 8, "thickness_A": 12.7, "surface_cell": {"a": 2.87, "b": 2.87, "gamma": 120.0}}}, "values": {"mean_surface_energy_J_per_m2": 1.91, "work_function_eV": [4.5, 4.73], "mean_tensile_surface_stress_averaged_over_directions_N_per_m": 0.6, "outer_atoms_move_out_from_slab_middle_A": [{"Ga": 0.12}, {"Mn": 0.01}], "moment_within_spheres_of_topmost_atoms_μB": [{"Mn": 2.58}, {"Mn": 2.76}], "their_moment_within_spheres_in_the_crystal_μB": [{"Mn": 2.4}, {"Mn": 2.4}]}, "ground_state": {"method": "r²SCAN", "program": "dft", "energy_above_hull_meV_per_atom": 4, "magnetic_order": "antiferromagnetic"}, "run_times": {"this_property": ["The learned potential PET-OMat, first guess at the structure, which DFT may not use (8 atoms): 13 s on 4 vCPUs (AMD EPYC).", "The learned potential PET-OMat, screening and relaxations of candidate slabs, 3 runs (at most 96 atoms): from 28 s (1 face) to 3.8 min (13 faces) on 16 vCPUs, summing to 5.7 min.", "r²SCAN relaxation in a fixed cell, 3 runs (spin-polarised, cell with vacuum, 5 steps): from 17 s (8 atoms, 169 k-points) to 4.2 min (40 atoms, 39 k-points) on 16 vCPUs (Intel Xeon), summing to 7.2 min.", "r²SCAN single point, 5 runs (spin-polarised): from 24 s (8 atoms, 2,166 k-points) to 2.7 min (40 atoms, 95 k-points, cell with vacuum) on 16 vCPUs, summing to 9.3 min.", "r²SCAN single point (8 atoms, 361 k-points, spin-polarised, cell with vacuum): 22 s on 4 vCPUs (Intel Xeon).", "Together these used 5.9 vCPU-hours.", "These runs were for 3 cuts of its faces together."]}}